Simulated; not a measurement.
{"formula": "MgAg8Sn2", "space_group": "C2/m", "property": "orbital make-up of the electronic states", "method": {"name": "r²SCAN, with Löwdin's projections of the states", "program": "our DFT code", "known_error": "In our tests on 61 crystals, our DFT code and VASP agreed within 0.05 eV on a centre and 1 point on a share nine times in ten, but another choice of orbitals often changes a share by 10 to 60% of itself, and typically moves a centre by 0.1 eV, or by 0.3 for an early metal's d and 0.7 for a metal's p."}, "notes": ["Our DFT code projects the states on free atoms' orbitals, made orthogonal by Löwdin's method, and our own script averages over energy, so counts and shares are approximate.", "A shell's centre is the mean energy of the middle 80% of its filled states, over all its element's atoms, and its marks are the means around their 10% and 90% points. Its count includes its share of the bonds, so a formally empty shell has one too.", "Energies are from the Fermi level, and states are counted down to −12 eV, or −17 for Sn 5s and Sn 5p. A shell may have gaps between its marks, so its centre is a mean and needn't be a level. Weight in a distant band can pull a mark far out, and the centre too.", "Densities of states are of both spins, and are converged to about 5%, except beside narrow peaks and in dips. Those at the Fermi level are averaged over about 0.1 eV, so beside a steep edge they take in its tail.", "These states are calculated without spin–orbit coupling, which would split Sn 5p.", "The remaining notes are on the crystal's structure and ground state.", "r²SCAN puts grey tin, the reference for Sn, about 0.1 eV per atom too far below white tin, the metal (against the real difference in Mehl et al., arXiv:2010.07168). So a metal's formation energy can be about 0.1 eV too high for each Sn atom, as our fit to measured intermetallics also finds, with a wide scatter. That changes its energy above the hull only where elemental Sn is a competing phase."], "caution": "Some of these results are doubtful; see the notes after them.", "structure": {"cell": {"a": 15.372, "b": 4.173, "c": 6.62, "beta": 105.32}, "sites": [["Mg", "2a", 0, 0, 0], ["Ag", "4i", 0.0857, 0, 0.4537], ["Ag", "4i", 0.1775, 0, 0.9176], ["Ag", "4i", 0.3688, 0, 0.8175], ["Ag", "4i", 0.4563, 0, 0.2677], ["Sn", "4i", 0.277, 0, 0.3502]], "relaxed_in": "r²SCAN", "starting_structure": "a calculated one from the Alexandria database"}, "values": {"filled_shells": {"Ag 4d": {"electrons_per_atom": 9.9, "centre_eV": -5.12, "lower_mark_eV": -6.2, "upper_mark_eV": -3.9}, "Sn 5s": {"electrons_per_atom": 1.7, "centre_eV": -7.3, "lower_mark_eV": -10.1, "upper_mark_eV": -1.7}, "Sn 5p": {"electrons_per_atom": 3.1, "centre_eV": -3.45, "lower_mark_eV": -7.0, "upper_mark_eV": -0.6}}, "states_at_the_fermi_level_per_eV_per_atom": 0.26, "mean_states_per_eV_per_atom_in_ranges_from_the_fermi_level": {"−1.5 to 0 eV": 0.28, "−0.3 to 0 eV": 0.26, "0 to 0.3 eV": 0.27, "0 to 1.5 eV": 0.28}, "shares_at_the_fermi_level_percent": {"Sn 5p": 30, "Ag 4d": 11, "Sn 5s": 6, "the rest": 53}, "states_at_the_fermi_level_per_eV_per_atom_of_its_element": {"Ag 4d": 0.039, "Sn 5s": 0.089, "Sn 5p": 0.43}}, "ground_state": {"method": "r²SCAN", "program": "our DFT code", "energy_above_hull_meV_per_atom": 41, "magnetic_order": "none"}, "notes_on_the_results": {"notes": ["Within 1.5 eV of the Fermi level the density of states, per eV and atom and averaged over about 0.1 eV, is highest (0.31) at +1.05 eV. Within 1.5 eV of the Fermi level it is lowest (0.25) at +0.65 eV.", "The rest of the states lies in shells that aren't named, such as most elements' outer s, or in no orbital, as between the atoms. At the Fermi level it is so large that the named shells are a poor description. Most metals' empty p shells aren't projected on, so their neighbours' counts and shares take in part of that weight."]}, "run_times": {"this_property": ["Our DFT code, r²SCAN single point with density of states (11 atoms, 486 k-points, 2,816-point k-mesh for the density of states): 80 s on 16 vCPUs (AMD EPYC)."]}}